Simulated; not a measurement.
{"film": "Cu", "face": "Cu(111)", "precursor": "Cu(hfac)2", "co_reactants": ["NH3", "H2"], "abbreviations": {"Hhfac": "hexafluoroacetylacetone (enol), C5H2O2F6", "hfac": "hexafluoroacetylacetonate, C5HO2F6"}, "about": "A calculated cycle of thermal atomic layer deposition (ALD), in growth on one face of the film itself, so it says nothing of nucleation on another material. Its values are calculated, and use a measurement only where they say so. The precursor and the process may never have been tried, and volatility wasn't calculated. * marks an adsorbed species, (g) a gas and (s) a solid. Formulas show which atoms are joined, and no multiple bonds.", "caveat": "In rev-vdW-DF2's tests of this slab with Cl, CO and an adatom, a finer k-mesh than the energies' moved an energy of adsorption by up to 0.02 eV (1.4%), a wider cell (where the site was the same) by 0.03 eV (2.2%), and more held layers by 0.04 eV (3.0%), where the percentages are of those energies' mean size.", "series": ["Thermal ALD on Cu(111) with NH3 and then H2, in which the metal's precursor changes", "Thermal ALD on Cu(111) from Cu(hfac)2, in which the co-reactant changes", "Thermal ALD from Cu(hfac)2 and NH3 and then H2, in which the film or its face changes"], "conditions": "Cu(hfac)2 at 10 Pa for 2 s, then NH3 at 100 Pa for 10 s, then H2 at 100 Pa for 10 s, each followed by 5 s in vacuum.", "method": {"slab": "The slab was cut from the crystal at rev-vdW-DF2's lattice (a = 3.608 Å), and is 6.2 Å thick, with its lowest 50% of atoms held.", "dft": "Plane-wave PAW DFT in our DFT code. Each adsorbed fragment and each step was calculated alone on a slab about 11 to 14 Å wide. Learned potentials proposed poses and paths, and rev-vdW-DF2 gave the structures and the adsorbates' harmonic vibrations. r²SCAN+rVV10, optB88-vdW and RPBE are single points on those. optB88-vdW is close kin to rev-vdW-DF2, so their agreement shows little. RPBE has no dispersion, and can leave a molecule unbound on those structures, which acts as a false barrier to its landing, so its kinetics means little for bulky precursors.", "network": "The steps were listed by rule: the loss of each ligand, the scissions of small fragments, chosen transfers of H and of ligands, and the ways to volatile products. A step outside that list may be faster. A metal complex or silane that any of our cycles doses is taken only in the pose in which it lands, even where a step makes it on the face. Some have a form that is lower by 0.2 to about 2 eV, so such a step can be far too slow. A larger ligand breaks down only by the one or two routes that a rough search with the learned potential PET-MAD found easiest, and takes H in one order. That choice matters: for one Ru precursor, adding other cycles' carbon fragments cut the growth 7 to 600 times, and the precursor's own deposition thousands of times.", "rates": "Harmonic transition-state theory, on the adsorbates' own modes less a saddle's lowest, with those under 50 cm⁻¹ raised to that, and ideal gases with their full entropy. There's no tunnelling, and equivalent paths count once. Diffusion and a molecule's landing in its adsorbed state are assumed to have no barrier. An atom joins or leaves a solid, with no barrier, as a bare adatom. On a flat face a lone one usually lies well above the solid, so the last ligand may leave more easily at a real step or island. A metal atom can also do so with one of the face's O, as at a kink, and in a further run with one halogen. Either can give etching, which may or may not be real. Where DFT's layers of a compound film's own elements, or of Al or Zn, gather into islands, atoms also pass straight between those and the solids, which can speed etching as well as growth, though a step's values are a lone adatom's. Other atoms first have to leave theirs.", "simulation": "Our own mean-field rate equations, with 15 sites a nm² and nothing fitted to measurements, ran from the clean face for up to 100 cycles. Residues can go on building up for thousands, so even a growth that isn't marked as still changing may later fall, or stop. By-products never return, one with a metal, Si or B but no C or H leaves no faster than its vapour pressure in that functional allows (where it isn't also a reactant, and the calculated solids and 100 Pa of O2 can make it up; RPBE's is often many powers of ten above the others', and can give false etching), and the face keeps its structure. In a cycle, residues stay on top and block the face, and a solid that their chemical potentials favour is only noted. The precursor was also run by itself, on the steps that all its cycles on this face share, and once more with its metal's carbides, nitrides, oxides and phosphides free to grow and one atomic layer of the film within reach. Any carbon of its own can also become graphite, with no barrier, in a third such run, and in no other. In those three its own O, and its N except on a nitride, are crowded as its other fragments are. No other solid has a surface of its own, so the model can miss the growth of an oxide that ends a real window. The cycles ended sooner only where they repeated exactly, or were very slow to integrate. Any others are marked as still changing if their deposit varied by over 5% plus 0.005 atoms a nm² in the last 30, unless they swing. A swing's mean can depend on the time steps. Bare foreign adatoms that are under 1e-20 a site name no solid, unless the face also holds islands of them, or bare carbon chains.", "crowding": "A fragment's binding weakens as in DFT's layers of it, or of one with the same two or more atoms other than H, and steeply beyond the densest, which a small cell can make too sharp for a large ligand. Any other, and NH3, is raised by the layer's spreading pressure times its van der Waals footprint, and if it's volatile by at most its binding. Any attraction in DFT's layers is left out, unless single atoms gather into islands. A gas with a calculated vapour pressure counts as volatile above 1e-4 Pa, a sharp switch that can itself start or stop the growth. Only this cycle's own layers lend their curves, so another cycle on this face may crowd the same fragment differently. A molecule that may lie on top of the layer takes almost no room, so one that evaporates slowly can pile up past a layer. A metal complex's saddle is raised as its reactants are, and any other by the mean of its two sides. There are no hydrogen bonds between unlike species, so NH3 and H2O are hindered too much. In 5678 of our rev-vdW-DF2 calculations of a fragment or a saddle in a layer of another, made after this rule was chosen, the mean rise was 0.52 eV, and 0.80 eV by this rule, whose mean error was 0.50 eV (77% of the rises' mean size). 40% of those layers were of O, CO, Cl or F, and 75% on pure metals. A full layer can jam, since a step's products need their whole size in it, which can give a false lack of growth. Growth can be very sensitive to those sizes: making one residue 7% smaller cut one cycle's a hundredfold, and giving fragments that differ only in H their own sizes, in place of one, moved some onsets by over 200 K, in several functionals alike. The model also assumes that H crowds only H, that bare metal atoms crowd only each other, that a co-reactant's own O, N, halogen, Si, B, Al or Zn species crowd only each other (but for O beside a halide or oxide precursor), and that all the rest crowd each other. In DFT's layers those groups do crowd each other. The assumption stands in for a real layer's defects and for reactions on top of it, so the groups' amounts can add up to more than a real face holds. One further run has a single group. Where a layer was calculated in two cells, and its lone fragment binds more strongly in the wider one than in the narrower, that gain is left out, as is any smaller repulsion."}, "checks_against_measurements": ["This model missed our pass mark against published processes (70% of each outcome right, and temperatures within 50 K, better than guessing their median and 75% in order). So did an earlier version, whose cases guided its changes. It ran at its own doses, on flat faces, and is fitted to no case, but wasn't built blind to any. Growth counted, self-limited or not, at any temperature that the paper tried, unless one foreign solid stayed favoured. The figures are rev-vdW-DF2's. Its new cases are too few for a pass. Of 6 processes that grew the metal, it grew it in 3, but all of those are just old cases with one more dose. In 6 that grew an oxide or a nitride, it grew no metal, but nothing else either. For 7 precursors, its temperatures of decomposition were a mean 219 K from the published ones (42% of the absolute temperature; +162 K with its sign), or 120 K (23%; +40 K) if their carbon can become graphite, against 85 K for guessing their median. Many of the published ones are only upper bounds, and one is disputed. On the old cases, which are no test of the changes, it grew the metal in 19 of the 24 that did (RPBE in 4, and rev-vdW-DF2 in 2 if every adsorbate crowds every other), and wrongly in 3 of the 11 that didn't. It was off by 78 K (16%; +58 K) in 18 lowest reported temperatures of growth, against 47 K for guessing, and by 267 K (50%; +255 K) in 8 of decomposition, or 126 K (24%; +37 K) with graphite, against 86 K. Temperatures outside 50 to 650 °C count as those ends, and without graphite 9 of the 15 precursors didn't decompose below 650 °C. Most of the processes that grew the metal burn the ligands of Ru, Rh or Ir, and none confirms the model's growth from a chloride, or of a silicide or an aluminide.", "The model also missed our pass mark on published processes for Co, Cu, Ni, Pt, W and four nitrides, with no silicide or aluminide among them. They were listed beforehand, but the model was then changed after runs on closely related cycles, and a few weren't calculated. In rev-vdW-DF2 it grew the metal in 13 of 15 that did (7 if every adsorbate crowds every other, and 4 in RPBE), though two of those were only a Cu precursor's own decomposition. The count stayed at 13 until more of nitrogen's steps were added, which made it 14, but that came after these results had been seen, so the gain is no test. It grew the metal in just 2 of 12 more that had been set aside as poorer tests. It grew a conducting nitride in 2 of 10 that did, and only from 450 °C. Of 28 that gave an oxide, another nitride or nothing, it wrongly grew the conductor in 11 (4 with that crowding), and nothing in 14. With O₂ or O₃ as the only co-reactant, all 12 processes of Co, Cu, Ni and W really gave oxides, but it gave the metal in 7. It was off by a mean 122 K (23% of the absolute temperature; +89 K with its sign) in 11 lowest reported temperatures of growth, most of all on the nitrides, against 79 K for guessing their median. In 11 temperatures of decomposition, many only bounds and none on Cu or Ni, it was off by 264 K (51%; +264 K), or 135 K (26%; +84 K) with graphite, against 66 K. Those figures count as 650 °C the 2 that didn't grow below that, and the 7 that didn't decompose (1 with graphite).", "Against the tabulated enthalpies of 26 whole reactions of 12 precursors (halides, carbonyls and RuO₄), for each molecule of precursor, the mean absolute error was 1.57 eV (47% of the mean size) in rev-vdW-DF2, 1.59 (47%) in r²SCAN+rVV10, 1.94 (57%) in optB88-vdW and 1.76 (52%) in RPBE. Every one was too far uphill in every method, so the methods' spread doesn't show this error. VASP repeated three of them in all but RPBE, and was a further 0.05 to 0.36 eV uphill (2% to 13% of the error). In rev-vdW-DF2, 93 differences between them of over 0.3 eV (5.1 on average) were 15% off, and 95% had the right sign. So rev-vdW-DF2 missed our pass mark (0.5 eV and 15%). For 3 that burn two precursors' ligands, the mean absolute error was 5.53 eV (8.9% of the mean size) in rev-vdW-DF2, 4.46 (7.1%) in r²SCAN+rVV10, 5.67 (9.1%) in optB88-vdW and 4.88 (7.8%) in RPBE. So rev-vdW-DF2 missed our pass mark (the same).", "Against 15 barriers of small molecules on Ru, Rh, Ir and NiAl, derived from measurements (three are those of functionals that match molecular beams, one of them RPBE), the mean absolute error was 0.41 eV (46% of the mean size) in rev-vdW-DF2, 0.50 (55%) in r²SCAN+rVV10, 0.35 (39%) in optB88-vdW and 0.16 (18%) in RPBE. On average rev-vdW-DF2 put the 7 from the gas 0.56 eV (77%) too low, the 5 splittings on the surface 0.29 eV (31%) too low and the 3 recombinations 0.28 eV (22%) too high. In rev-vdW-DF2, 29 differences between them of over 0.2 eV (0.87 on average) were 58% off, and 86% had the right sign. So rev-vdW-DF2 missed our pass mark (0.2 eV and 25%, with differences under 50% off and 85% right in sign). RPBE met it. Trends between faces are barely tested. No measured case had a halogen, a precursor or a large ligand, or was on Mo or a silicide.", "Against 9 binding energies of H, O and small molecules on Ru, Rh and Ir, derived from measurements, the mean absolute error was 0.33 eV (29% of the mean size) in rev-vdW-DF2, 0.49 (43%) in r²SCAN+rVV10, 0.33 (29%) in optB88-vdW and 0.29 (25%) in RPBE. In rev-vdW-DF2, all of them were too strong. RPBE's error is mostly that of NH₃ and two alkanes, which it binds too weakly or not at all. In rev-vdW-DF2, 7 differences between them of over 0.2 eV (0.61 on average) were 25% off, and 100% had the right sign. So rev-vdW-DF2 missed our pass mark (0.2 eV and 25%, with differences under 50% off and 85% right in sign). Trends between faces are barely tested. No measured case had a halogen, a precursor or a large ligand, or was on Mo or a compound."], "this_network": {"fragments": 85, "steps": {"with a saddle": 126, "with an estimated top": 1, "dropped, since a fragment of theirs falls apart by itself": 1}, "layers": 18}, "how_steps_are_given": "Each functional's list is the reaction energy and the barrier (electronic, in eV), and log10 of the rate constant per second at 200, 300 and 400 °C. All are for the bare face, and count from reactants that lie apart, so crowding changes them. A rate is the constant times each reactant's coverage, and a landing's is for one site at its dose's pressure. The bonds and the prefactor are rev-vdW-DF2's, and the prefactor goes with the electronic barrier at 300 °C. The lists of fastest steps rank only scissions, chosen transfers and desorption, and not additions or most other reverse steps, which may be faster.", "cycle": {"simulation": "rev-vdW-DF2's at 50 °C", "outcome": "self-limited growth", "its last cycle's balance for each Cu atom, to two figures, without traces but with side reactions, which an endless supply of gas can make huge": "Cu(hfac)2(g) + H2(g) → Cu(s) + 2 Hhfac(g) + 0.056 HF(g)", "route": "One closed route along that cycle's net flows, for one unit of Cu. Others run beside it, so its net reaction needn't be the balance. On balance this route takes up no NH3.", "net": {"reaction": "Cu(hfac)2(g) + H2(g) → Cu(s) + 2 Hhfac(g)", "electronic energy, and free energy at 200, 300 and 400 °C with each gas at 1 bar, in eV": {"rev-vdW-DF2": [-1.05, -1.18, -1.24, -1.29], "r²SCAN+rVV10": [-0.79, -0.92, -0.98, -1.03], "optB88-vdW": [-0.86, -0.99, -1.04, -1.09], "RPBE": [-0.99, -1.12, -1.18, -1.23]}, "agreement": "The functionals agree on the sign at 300 °C, where they differ by up to 0.26 eV, or 23% of its mean size.", "by_other_methods": {"about": "Enthalpy at 298 K, partly from measurement. The gases and the solid's free atoms are in each method, in Gaussians, with rev-vdW-DF2's vibrations. The atoms condense by their elements' measured enthalpies of sublimation (CRC Handbook, 2000), and a compound forms from its elements in rev-vdW-DF2. It has no spin–orbit coupling, whose lowering of a heavy atom would put deposition further downhill. No rate or simulation uses it. Against the tabulated enthalpies of 12 reductions of gaseous halides and oxides by H₂, the mean absolute error was 0.46 eV (20% of the mean size) in ωB97M-V, 0.55 (23%) in ωB97M(2) and 0.35 (15%) in CCSD(T). So ωB97M-V missed our pass mark (0.5 eV and 15%). On the 26 reactions by which the slabs' methods were checked, the mean absolute error was 0.72 eV (21% of the mean size) in ωB97M-V, 0.85 (25%) in ωB97M(2) and 0.32 (9.4%) in CCSD(T). On the 3 that burn ligands, the mean absolute error was 1.68 eV (2.7% of the mean size) in ωB97M-V, 1.68 (2.7%) in ωB97M(2) and 0.32 (2.1%) in CCSD(T) (on the 1 that gave a value). No scored case had Rh or Ir.", "enthalpy_at_25_°C_eV": {"ωB97M-V": -0.68, "ωB97M(2)": -0.76}}}, "doses": [{"dose": "Cu(hfac)2", "sum": "Cu(hfac)2(g) → Cu(s) + 2 hfac*", "steps": [{"step": "Cu(hfac)2(g) → Cu(hfac)2*", "rev-vdW-DF2": [-1.65, 0.0, 3.6, 3.5, 3.5], "r²SCAN+rVV10": [-2.08, 0.0, 3.6, 3.5, 3.5], "optB88-vdW": [-2.04, 0.0, 3.6, 3.5, 3.5], "RPBE": [0.42, 0.42, -5.9, -4.9, -4.2]}, {"step": "Cu(hfac)2* → Cu(hfac)* + hfac*", "rev-vdW-DF2": [0.04, 0.1, 11.5, 11.7, 11.9], "r²SCAN+rVV10": [-0.01, 0.11, 11.4, 11.6, 11.8], "optB88-vdW": [0.16, 0.16, 11.6, 11.8, 11.9], "RPBE": [-0.17, 0.04, 12.1, 12.2, 12.3], "bonds_at_the_saddle": "Cu–O 2.46 Å", "log10_prefactor": 12.6}, {"step": "Cu(hfac)* → Cu* + hfac*", "rev-vdW-DF2": [0.62, 0.69, 5.7, 7.0, 7.9], "r²SCAN+rVV10": [0.56, 0.67, 5.9, 7.1, 8.0], "optB88-vdW": [0.59, 0.63, 6.4, 7.5, 8.3], "RPBE": [1.07, 1.07, 1.6, 3.6, 5.0], "bonds_at_the_saddle": "Cu–O 3.89 Å", "log10_prefactor": 13.0}, {"step": "Cu* → Cu(s)", "reaction_energy_eV": {"rev-vdW-DF2": -0.81, "r²SCAN+rVV10": -0.97, "optB88-vdW": -0.76, "RPBE": -0.7}}]}, {"dose": "H2", "sum": "2 hfac* + H2(g) → 2 Hhfac(g)", "steps": [{"step": "H2(g) → H2*", "rev-vdW-DF2": [-0.04, 0.0, 5.8, 5.7, 5.7], "r²SCAN+rVV10": [-0.05, 0.0, 5.8, 5.7, 5.7], "optB88-vdW": [-0.05, 0.0, 5.8, 5.7, 5.7], "RPBE": [0.02, 0.02, 5.8, 5.7, 5.7]}, {"step": "H2* → 2 H*", "rev-vdW-DF2": [-0.37, 0.55, 4.8, 5.6, 6.2], "r²SCAN+rVV10": [-0.67, 0.33, 7.1, 7.5, 7.7], "optB88-vdW": [-0.27, 0.67, 3.5, 4.6, 5.3], "RPBE": [-0.19, 0.75, 2.7, 3.9, 4.7], "bonds_at_the_saddle": "H–H 1.00 Å", "log10_prefactor": 10.4}, {"step": "hfac* + H* → Hhfac*", "times": "2", "rev-vdW-DF2": [0.1, 0.88, 4.4, 6.0, 7.1], "r²SCAN+rVV10": [0.54, 1.17, 1.4, 3.5, 5.0], "optB88-vdW": [0.1, 0.91, 4.1, 5.8, 6.9], "RPBE": [-0.38, 0.68, 6.5, 7.8, 8.6], "bonds_at_the_saddle": "O–H 1.37 Å", "log10_prefactor": 13.7}, {"step": "Hhfac* → Hhfac(g)", "times": "2", "rev-vdW-DF2": [0.47, 0.47, 12.9, 13.1, 13.1], "r²SCAN+rVV10": [0.67, 0.67, 10.7, 11.8, 12.5], "optB88-vdW": [0.66, 0.66, 10.8, 11.9, 12.6], "RPBE": [-0.35, 0.0, 13.0, 13.1, 13.1], "log10_prefactor": 17.2}]}]}, "competing_reactions": {"fastest_steps_of_each_reactant_and_ligand": {"Cu(hfac)2*": [{"step": "Cu(hfac)2* → Cu(hfac)* + hfac*", "values": "as above"}, {"step": "Cu(hfac)2* + H* → Cu(hfac)* + Hhfac*", "rev-vdW-DF2": [0.15, 5.1, 6.6, 7.7], "r²SCAN+rVV10": [0.53, 1.07, 2.7, 4.6, 6.0], "optB88-vdW": [0.25, 0.87, 4.8, 6.3, 7.4], "RPBE": [-0.54, 0.67, 6.9, 8.1, 8.9], "bonds_at_the_saddle": "Cu–O 2.40 Å, O–H 1.35 Å", "log10_prefactor": 14.0}, {"step": "Cu(hfac)2* → Cu(CF3C(O)CC(CF3)O)(hfac)* + H*", "rev-vdW-DF2": [0.36, 1.22, 1.7, 3.6, 5.0], "r²SCAN+rVV10": [0.08, 1.09, 3.0, 4.7, 5.9], "optB88-vdW": [0.46, 1.32, 0.6, 2.7, 4.2], "RPBE": [0.94, 1.64, -2.8, -0.1, 1.8], "bonds_at_the_saddle": "C–H 1.66 Å", "log10_prefactor": 14.3}, {"step": "Cu(hfac)2* → Cu(hfac)2(g)", "rev-vdW-DF2": [1.65, 1.65, 0.3, 3.3, 5.3], "r²SCAN+rVV10": [2.08, 2.08, -4.2, -0.5, 2.1], "optB88-vdW": [2.04, 2.04, -3.8, -0.1, 2.4], "RPBE": [-0.42, 0.0, 13.0, 13.1, 13.1], "log10_prefactor": 17.8}], "NH3*": [{"step": "NH3* → NH3(g)", "rev-vdW-DF2": [0.68, 0.68, 8.7, 9.7, 10.4], "r²SCAN+rVV10": [0.82, 0.82, 7.1, 8.4, 9.3], "optB88-vdW": [0.68, 0.68, 8.6, 9.6, 10.3], "RPBE": [0.22, 0.22, 13.0, 13.1, 13.1], "log10_prefactor": 15.6}, {"step": "NH3* + N* → NH2* + NH*", "rev-vdW-DF2": [-0.7, 0.43, 8.9, 9.4, 9.7], "r²SCAN+rVV10": [-0.82, 0.46, 8.5, 9.1, 9.5], "optB88-vdW": [-0.7, 0.44, 8.8, 9.3, 9.7], "RPBE": [-0.56, 0.49, 8.2, 8.8, 9.3], "bonds_at_the_saddle": "N–H 1.20 Å, N–H 1.45 Å", "log10_prefactor": 13.2}, {"step": "NH3* + O* → NH2* + OH*", "rev-vdW-DF2": [-0.02, 0.52, 8.2, 9.1, 9.7], "r²SCAN+rVV10": [-0.14, 0.48, 8.6, 9.3, 9.9], "optB88-vdW": [-0.01, 0.5, 8.4, 9.2, 9.8], "RPBE": [0.13, 0.55, 7.8, 8.7, 9.4], "bonds_at_the_saddle": "N–H 2.49 Å, H–O 0.98 Å", "log10_prefactor": 13.6}, {"step": "NH3* → NH2* + H*", "rev-vdW-DF2": [0.54, 1.65, -2.7, -0.1, 1.8], "r²SCAN+rVV10": [0.36, 1.64, -2.7, 0.0, 1.9], "optB88-vdW": [0.57, 1.69, -3.2, -0.4, 1.5], "RPBE": [0.71, 1.77, -4.1, -1.2, 0.9], "bonds_at_the_saddle": "N–H 1.67 Å", "log10_prefactor": 14.4}], "H2*": [{"step": "H2* → H2(g)", "rev-vdW-DF2": [0.04, 0.04, 11.2, 11.1, 11.0], "r²SCAN+rVV10": [0.05, 0.05, 11.1, 11.1, 11.0], "optB88-vdW": [0.05, 0.05, 11.1, 11.0, 11.0], "RPBE": [-0.02, 0.0, 11.9, 11.6, 11.5], "log10_prefactor": 11.4}, {"step": "H2* → 2 H*", "values": "as above"}], "hfac*": [{"step": "hfac* + NH3* → Hhfac* + NH2*", "rev-vdW-DF2": [0.65, 0.82, 3.8, 5.2, 6.1], "r²SCAN+rVV10": [0.9, 1.0, 1.9, 3.6, 4.7], "optB88-vdW": [0.67, 0.83, 3.7, 5.1, 6.0], "RPBE": [0.33, 0.69, 5.1, 6.3, 7.0], "bonds_at_the_saddle": "N–H 1.60 Å, O–H 1.07 Å", "log10_prefactor": 12.3}, {"step": "hfac* → CF2C(O)CHC(CF3)O* + F*", "rev-vdW-DF2": [0.14, 0.92, 3.3, 4.9, 6.0], "r²SCAN+rVV10": [-0.16, 0.85, 4.0, 5.5, 6.5], "optB88-vdW": [0.12, 0.87, 3.8, 5.3, 6.4], "RPBE": [0.69, 1.33, -1.2, 1.2, 2.9], "bonds_at_the_saddle": "C–F 1.93 Å", "log10_prefactor": 13.0}, {"step": "hfac* → CF3C(O)CC(CF3)O* + H*", "rev-vdW-DF2": [0.37, 1.15, 1.7, 3.6, 4.9], "r²SCAN+rVV10": [0.22, 1.15, 1.8, 3.6, 4.9], "optB88-vdW": [0.46, 1.26, 0.6, 2.6, 4.1], "RPBE": [0.62, 1.3, 0.2, 2.3, 3.8], "bonds_at_the_saddle": "C–H 1.70 Å", "log10_prefactor": 13.7}]}, "the_precursor_alone": {"about": "One dose and purge of the precursor on the clean face at 400 °C, in rev-vdW-DF2's simulation.", "gases_given_off_less_taken_up_per_nm2": {"Cu(hfac)2(g)": -2.0, "HF(g)": 1.2, "Hhfac(g)": 1.1, "C2H2(g)": 0.13, "H2(g)": 0.056, "C2H4(g)": 0.018}, "left_on_each_nm2": {"CF3C(O)CC(CF3)O*": 2.5, "F*": 0.67, "CCO*": 0.62}, "one_of_its_routes": "Cu(hfac)2(g) → Cu(s) + Hhfac(g) + CF3C(O)CC(CF3)O*", "steps": [{"step": "Cu(hfac)2(g) → Cu(hfac)2*", "values": "as above"}, {"step": "Cu(hfac)2* → Cu(hfac)* + hfac*", "values": "as above"}, {"step": "Cu(hfac)* → Cu* + hfac*", "values": "as above"}, {"step": "hfac* → CF3C(O)CC(CF3)O* + H*", "values": "as above"}, {"step": "hfac* + H* → Hhfac*", "values": "as above"}, {"step": "Hhfac* → Hhfac(g)", "values": "as above"}, {"step": "Cu* → Cu(s)", "values": "as above"}]}, "by_thermodynamics": {"about": "Each reactant's most favourable overall reaction by itself or with the film, whatever its rate, among the calculated solids and this network's gases, by rev-vdW-DF2's free energy at 300 °C.", "Cu(hfac)2": {"reaction": "4 Cu(s) + Cu(hfac)2(g) → 5 CuF2(s) + 8 C(s) + 2 CO2(g) + 2 HF(g)", "electronic energy, and free energy at 200, 300 and 400 °C with each gas at 1 bar, in eV": {"rev-vdW-DF2": [-5.39, -7.35, -7.71, -8.06], "r²SCAN+rVV10": [-7.94, -9.89, -10.25, -10.61], "optB88-vdW": [-6.79, -8.75, -9.11, -9.46], "RPBE": [-3.96, -5.91, -6.27, -6.63]}, "agreement": "The functionals agree on the sign at 300 °C, where they differ by up to 3.98 eV, or 48% of its mean size."}, "NH3": {"reaction": "NH3(g) → 3/2 H2(g) + 1/2 N2(g)", "electronic energy, and free energy at 200, 300 and 400 °C with each gas at 1 bar, in eV": {"rev-vdW-DF2": [-0.01, -0.12, -0.24], "r²SCAN+rVV10": [0.99, 0.14, 0.03, -0.09], "optB88-vdW": [0.77, -0.08, -0.19, -0.31], "RPBE": [0.8, -0.05, -0.16, -0.28]}}, "H2": "none"}, "decomposition_in_the_gas": {"method": "Single points in Gaussian bases in our DFT code, on PBE0-D3(BJ) structures, for the single steps that a search with the learned potential OrbMol-v2 found likeliest. Saddles have transition-state theory's rates, and bonds that break without one a ceiling, from rejoining at every collision. The rates are for 10 Pa of the vapour in 100 Pa of N2, and are forward ones alone, so less is lost where the products rejoin. Surfaces, chains and routes of several steps aren't counted, and can be far faster. Against 5 measured rates of silanes' and aluminium alkyls' eliminations at high pressure, the rates were off by a mean factor of 18.1 in ωB97M-V, 19.8 in PBE0-D3(BJ) and 86.0 in r²SCAN-D4. As free-energy barriers, in ωB97M-V, 8 differences between them of over 0.2 eV (0.68 on average) were 29% off, and 100% had the right sign. So ωB97M-V missed our pass mark (tenfold, with differences under 50% off and 85% right in sign). No transition metal's rate was checked, nor the slowing at low pressure. These rates aren't in the simulation.", "Cu(hfac)2": {"fastest_at_400_°C": "Cu(hfac)2 → Cu(hfac) + hfac", "log10 of a ceiling on the calculated channels' forward rate per second at 200, 300 and 400 °C": {"ωB97M-V": [-12.0, -6.1, -2.0], "PBE0-D3(BJ)": [-12.3, -6.5, -2.4], "r²SCAN-D4": [-9.9, -5.6, -2.3], "ωB97M(2)": [-8.6, -3.4, 0.3]}}, "NH3": {"fastest_at_400_°C": "NH3 → NH2 + H", "log10 of a ceiling on the calculated channels' forward rate per second at 200, 300 and 400 °C": {"ωB97M-V": [-38.2, -29.6, -23.6], "PBE0-D3(BJ)": [-36.8, -28.6, -22.7], "r²SCAN-D4": [-36.3, -28.1, -22.3], "ωB97M(2)": [-38.4, -29.8, -23.8], "CCSD(T)": [-37.9, -29.4, -23.5]}}, "H2": {"fastest_at_400_°C": "H2 → 2 H", "log10 of a ceiling on the calculated channels' forward rate per second at 200, 300 and 400 °C": {"ωB97M-V": [-39.8, -31.6, -25.8], "PBE0-D3(BJ)": [-38.0, -30.1, -24.5], "r²SCAN-D4": [-39.4, -31.3, -25.6], "ωB97M(2)": [-39.8, -31.6, -25.8], "CCSD(T)": [-40.2, -31.9, -26.1]}}}}, "simulated_growth": {"about": "Simulated every 25 °C. Growth is the metal's atoms a nm² in the last cycle, and counts from 0.15. It's unlimited, as in chemical vapour deposition, if it's over 30 or if a dose of the precursor by itself still deposits over a quarter as much after 200 to 1,900 s of it, on the shared steps, which lack any traps or routes that this cycle's add. That deposit may then still be changing, by tenfold or more. What one reactant deposits otherwise is named at about that share, and etching is a net loss of the metal. Such rates assume an endless supply of gas. Self-limited growth needn't be saturated, since the cycle may clear the residues that stop a reactant by itself. A window is where growth is self-limited, the metal's share of the deposit is within 9 at.% of the film's, the precursor doesn't go on depositing with its residues, and no foreign solid is named. One is named only if it's favoured at the end of every dose (in unlimited growth, of the precursor's), among the elements and the incomplete set of compounds, nearly all binary, that were calculated. The face also has to hold over one atom a nm² of each of its foreign elements, even if only in whole ligands, so a solid may be favoured within a window too. Of several, the one that gains most for each of its atoms is named, though another may be more stable. Wherever growth passed those tests as self-limited, up to five cycles were also run with the precursor's dose 100 times as long, and likewise with that of any co-reactant with Al or Zn. The precursor's part of a deposit is its metal, and that co-reactant's is all the rest. Unless that part was then under 4.5 atoms a nm², or under 7.5 times the usual growth, whole runs followed with the dose 10 and 100 times as long, and one that swings gives its mean. A rise from one length to the next is steep if each usual dose's length adds over 0.15 atoms a nm², and over a quarter of the usual growth. Growth doesn't count as self-limited where that part passes 45 atoms a nm² (80 for the precursor on a metal, with a co-reactant of Si or B, or with one of Al or Zn where the precursor alone deposits under 0.15) with or after a steep rise, even if it then levels off. Where the hundredfold dose gave under 45, but over 13.5 and over 22.5 times the usual growth, a dose 1,000 times as long was run too, which counts only if its own rise is steep. All those runs start from the clean face, which a longer dose can poison sooner, so a rise can be missed. The amounts are given up to 400 °C, and not for the further runs. All four functionals put every checked deposition from a halide, a carbonyl or RuO4 too far uphill, by about half of its enthalpy's mean size, so a lack of growth, or etching, may be false even where they agree.", "doubt": "As the precursor lands, a ligand already lets go of much of its hold on the metal, so its binding includes that, and its first barriers aren't those of the whole molecule. Whether a search finds such a form is partly chance, and can make similar precursors' binding differ by over 2 eV. The precursor's carbon has no sink in the model's main runs, so any that stays shuts the face, and limits the growth by assumption. A lack of deposition by the precursor alone, or a window's upper end, is therefore no sign that it's stable. In the other limit, if its carbon can also become graphite with no barrier, which may be too easy, the precursor alone still stops up to 650 °C in rev-vdW-DF2. Other residues, or fragments that don't reach bare C, can still shut the face, so that is no sign of stability either. ", "rev-vdW-DF2": {"outcomes": {"50 °C": "self-limited growth", "75 °C": "self-limited growth, with solid C favoured", "100 to 275 °C": "no growth of Cu, with solid C favoured", "300 to 400 °C": "self-limited growth, with solid C favoured", "425 to 650 °C": "self-limited growth"}, "°C": [100, 150, 200, 250, 300, 350, 400], "Cu in a cycle": [0.018, 0, 0, 0.042, 0.28, 1.1, 1.8], "Cu from the precursor alone, with no sink for its carbon": [0, 0, 0, 0, 0, 0, 0], "Cu from the precursor alone, if its residues can form solids, and its carbon graphite, with no barrier": [0, 0, 0, 0, 0, 0, 0], "still_changing_in_the_last_cycle": "75 °C", "earlier_cycles_that_did_grow_where_the_last_doesn't,_if_ten_or_more": {"100 °C": 48, "125 °C": 12}, "C left in broken ligands by its first dose": [3.1, 10, 14, 14, 14, 14, 14]}, "r²SCAN+rVV10": {"outcomes": {"50 to 75 °C": "no growth of Cu", "100 °C": "self-limited growth, with solid C favoured", "125 to 225 °C": "no growth of Cu, with solid C favoured", "250 to 350 °C": "self-limited growth, with solid C favoured", "375 to 650 °C": "self-limited growth"}, "°C": [100, 150, 200, 250, 300, 350, 400], "Cu in a cycle": [0.25, 0, 0, 0.17, 1.0, 1.1, 1.1], "Cu from the precursor alone, with no sink for its carbon": [0, 0, 0, 0, 0, 0, 0], "Cu from the precursor alone, if its residues can form solids, and its carbon graphite, with no barrier": [0, 0, 0, 0, 0, 0, 0], "still_changing_in_the_last_cycle": "125 °C", "earlier_cycles_that_did_grow_where_the_last_doesn't,_if_ten_or_more": {"125 °C": 64, "150 °C": 11}, "C left in broken ligands by its first dose": [3.9, 11, 14, 14, 12, 11, 10], "at_75_°C_where_the_cycles_give_no_growth": {"left_on_each_nm2": {"NH*": 4.3, "hfac*": 1.9, "CCO*": 1.7, "H*": 1.6}, "most_limiting_step": "hfac* + H* → Hhfac*, in the dose and purge of H2. Its barrier on the bare face is 1.17 eV. Made ten times faster both ways, it raises the growth a few cycles later from 0.079 to 0.24, the most of 26 tried that pile up no residue. Over the last 20 of 200 more cycles the mean growth is 0.25 with that haste, and 0.079 without."}}, "optB88-vdW": {"outcomes": {"50 to 100 °C": "no growth of Cu, with solid Cu3N (which is unstable to its elements at 300 °C, and so stands for an impure film) favoured", "125 to 300 °C": "no growth of Cu, with solid C favoured", "325 to 425 °C": "self-limited growth, with solid C favoured", "450 to 650 °C": "self-limited growth"}, "°C": [100, 150, 200, 250, 300, 350, 400], "Cu in a cycle": [0.035, 0, 0, 0.021, 0.096, 0.37, 1.2], "Cu from the precursor alone, with no sink for its carbon": [0, 0, 0, 0, 0, 0, 0], "Cu from the precursor alone, if its residues can form solids, and its carbon graphite, with no barrier": [0, 0, 0, 0, 0, 0, 0], "earlier_cycles_that_did_grow_where_the_last_doesn't,_if_ten_or_more": {"150 °C": 12}, "C left in broken ligands by its first dose": [0.4, 4.8, 12, 14, 14, 14, 13], "at_300_°C_where_the_cycles_give_no_growth": {"left_on_each_nm2": {"CCO*": 9.7, "CF*": 0.15}, "most_limiting_step": "CHCO* + H* → CH2CO*, in the dose and purge of H2. Its barrier on the bare face is 1.06 eV. Made ten times faster both ways, it raises the growth a few cycles later from 0.096 to 0.67, the most of 36 tried that pile up no residue. Over the last 20 of 200 more cycles the mean growth is 0.68 with that haste, and 0.096 without."}}, "RPBE": {"outcomes": {"50 to 650 °C": "no growth of Cu"}, "°C": [100, 150, 200, 250, 300, 350, 400], "Cu in a cycle": [0, 0, 0, 0, 0, 0, 0], "Cu from the precursor alone, with no sink for its carbon": [0, 0, 0, 0, 0, 0, 0], "Cu from the precursor alone, if its residues can form solids, and its carbon graphite, with no barrier": [0, 0, 0, 0, 0, 0, 0], "C left in broken ligands by its first dose": [0, 0, 0, 0, 0, 0, 0], "at_400_°C_where_the_cycles_give_no_growth": {"left_on_each_nm2": {}, "most_limiting_step": "hfac* → CF3C(O)CC(CF3)O* + H*, in the dose and purge of Cu(hfac)2. Its barrier on the bare face is 1.30 eV. Made ten times faster both ways, it raises the growth a few cycles later from 5.2e-05 to 0.0002, the most of 41 tried that pile up no residue. Over the last 20 of 200 more cycles the mean growth is 0.00019 with that haste, and 5.2e-05 without."}}, "rev-vdW-DF2, if every adsorbate crowds every other": {"50 to 75 °C": "no growth of Cu", "100 to 225 °C": "no growth of Cu, with solid C favoured", "250 to 375 °C": "self-limited growth, with solid C favoured", "400 to 650 °C": "self-limited growth"}}, "one_simulated_cycle": {"about": "Cycle 100 of rev-vdW-DF2's simulation at 50 °C, on each nm². Only the largest amounts are given.", "doses": [{"dose": "Cu(hfac)2", "gases_given_off_less_taken_up": {"Cu(hfac)2(g)": -0.2, "Hhfac(g)": 0.041}, "left_after_its_purge": {"NH*": 4.5, "hfac*": 2.3, "CCO*": 0.98, "CF2C(O)CHC(CF3)O*": 0.21}}, {"dose": "NH3", "gases_given_off_less_taken_up": {"Hhfac(g)": 0.051, "NH3(g)": -0.02, "HF(g)": 0.011}, "left_after_its_purge": {"NH*": 4.5, "hfac*": 2.2, "CCO*": 0.98, "CF2C(O)CHC(CF3)O*": 0.22}}, {"dose": "H2", "gases_given_off_less_taken_up": {"Hhfac(g)": 0.31, "H2(g)": -0.21, "NH3(g)": 0.02}, "left_after_its_purge": {"NH*": 4.5, "hfac*": 1.9, "CCO*": 0.98, "CF2C(O)CHC(CF3)O*": 0.22}}]}, "simulated_window_up_to_400_°C": {"rev-vdW-DF2": "50 °C", "r²SCAN+rVV10": "375 to 400 °C", "optB88-vdW": "none", "RPBE": "none", "agreement": "The functionals disagree on whether there is one.", "rev-vdW-DF2, if every adsorbate crowds every other": "400 °C", "what the precursor's own deposition leaves of each window if its carbon can also become graphite with no barrier": {"rev-vdW-DF2": "50 °C", "r²SCAN+rVV10": "375 to 400 °C"}, "self-limited growth, without the window's other conditions": {"rev-vdW-DF2": "50 to 75 and 300 to 400 °C", "r²SCAN+rVV10": "100 and 250 to 400 °C", "optB88-vdW": "325 to 400 °C", "RPBE": "none"}}}